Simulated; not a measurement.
{"formula": "Hf2PdGa2", "space_group": "P4/mbm", "property": "optical response and colour of a metal", "method": {"name": "r²SCAN", "program": "dft", "known_error": "In our tests on 21 metals, its reflectance near 633 nm missed the measured one by 4 percentage points in the median, but by 19 to 28 in copper, TiN and AuAl₂, and in an earlier test by 38 in VN."}, "notes": ["The spectrum is that of independent particles, without local fields or spin–orbit coupling. The free electrons' damping isn't calculated, but taken as 0.1 eV. The transitions between bands are smeared by 0.1 eV, and their lifetimes, which would smooth peaks and dips, are left out.", "A reflectance is a flat surface's at normal incidence, and the colour is that of its mirror reflection in daylight. They and ε are means over polarisations. The film is free-standing and has that mean ε, and the sunlight is AM1.5G. The sphere is far smaller than the wavelength, and a value for a range is a mean over photon energy.", "The lowest plasmon is taken as the first energy at which ε₁ rises through zero with an ε₂ under 2, or under 5 if that zero is sharp. The strongest peak of energy loss can lie far higher. Over 8 eV ε₁ often grazes zero, so the plasmon can be many eV wide, and another zero could have counted. Its energy hasn't been tested against measurement."], "structure": {"cell": {"a": 6.498, "c": 4.138}, "sites": [["Hf", "4g", 0.1698, 0.6698, 0], ["Pd", "2b", 0, 0, 0.5], ["Ga", "4h", 0.3639, 0.8639, 0.5]], "relaxed_in": "r²SCAN", "starting_structure": "a calculated one from the Alexandria database"}, "values": {"unscreened_plasma_energy_of_free_electrons_eV": 2.81, "least_unscreened_plasma_energy_over_polarisations_eV": 2.39, "polarisation_of_plasmon_and_onset": "along c", "lowest_plasmon_eV": 15.0, "interband_onset_eV": null, "reflectance_percent": {"450 nm": 48, "550 nm": 48, "633 nm": 48, "650 nm": 48}, "permittivity_at_633_nm": {"ε1": 8.1, "ε2": 21}, "interband_ε2": {"0.5 eV": 39, "0.75 eV": 19, "1 eV": 22, "1.25 eV": 24, "1.5 eV": 21, "2 eV": 21, "3 eV": 14, "5 eV": 8.7}, "colour_CIELAB": {"L*": 75, "a*": -1, "b*": 0, "C*": 1}, "sunlight_absorbed_by_an_opaque_piece_percent": 49, "daylight_through_a_10_nm_film_percent": 22, "width_of_hyperbolic_range_eV": 0.0, "absorption_of_a_small_sphere_in_water_um2_per_um3": {"400 to 700 nm": 12, "700 to 1350 nm": 5.4}, "mean_interband_ε2_from_800_to_2500_nm": 23}, "ground_state": {"method": "r²SCAN", "program": "dft", "energy_above_hull_meV_per_atom": 3, "magnetic_order": "none"}, "notes_on_the_results": {"notes": ["The free electrons' plasma energy is 2.81 eV (2.4 across c and 3.5 along c). The plasmon is given for light polarised along c, where the crystal conducts best. That polarisation's ε₁ first rises through zero at 1.04 eV, but with an ε₂ of 23 that is too damped to count as a plasmon. The lowest zero that is sharp, or has little loss, is the plasmon at 15.00 eV.", "Up to 8 eV, the mean ε₂ of the transitions between bands has a local peak of 11 at 6.6 eV. For light polarised along c, the ε₂ of the transitions between bands is already over 1 at 0.3 eV, the lowest energy that is looked at, so no onset is given. A clear window, in which it stays under 1 just above the plasmon, is looked for only where the plasmon lies under 5 eV.", "At 633 nm, by axis, ε is 10 + 26i across c and 3.9 + 10i along c. Depending on the polarisation, it reflects 54% across c and 37% along c, a contrast of 17 points.", "The absorption of a small sphere of it in water has no strong, clear peak between 0.5 and 5 eV, but rises to 57 μm² per μm³ by 5 eV. The sphere's plasmon needs ε₁ near −3.5 and a small ε₂.", "From 2.52 eV to 4.40 eV, ε₁ is negative for one polarisation and positive for another, and that is the widest of several such stretches. But to count as hyperbolic it has to be larger in size than ε₂ in both, and no such range is 0.05 eV wide. Within that stretch it comes nearest at 3.44 eV, where ε is −2.3 + 13i across c and 3.1 + 11i along c."]}, "run_times": {"this_property": ["r²SCAN single point with independent-particle optics (10 atoms, 350 k-points, 175-point k-mesh for the optics, 180 bands, k·p interpolation between the k-points): 91 s on 4 vCPUs (AMD EPYC)."]}}